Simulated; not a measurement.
{"formula": "GaAl3As4", "space_group": "P-43m", "property": "point defect", "of": {"defect": "As vacancy"}, "method": {"name": "HSE06 supercell at one k-point, with the atoms held where r²SCAN left them after a search in PBEsol, and corrected for its size", "program": "VASP 6.6.1, with our DFT code for the band gap and the permittivities, and pydefect 0.10.1 for the correction", "known_error": "Seven anion vacancies' levels were 0.5 eV from measured ones on average."}, "notes": ["The remaining notes are on the crystal's structure and ground state.", "The gap in r²SCAN is typically 20 to 30% too narrow, by our tests."], "values": {"host_band_gap_eV": 1.9, "stable_charges": [3, 1, -1], "transition_levels": [{"charges": "+3/+1", "above_valence_band_eV": 0.34, "below_conduction_band_eV": 1.56}, {"charges": "+1/-1", "above_valence_band_eV": 1.1, "below_conduction_band_eV": 0.8}]}, "structure": {"cell": {"a": 5.677}, "sites": [["Ga", "1a", 0, 0, 0], ["Al", "3c", 0, 0.5, 0.5], ["As", "4e", 0.2504, 0.2504, 0.2504]], "relaxed_in": "r²SCAN", "starting_structure": "an ordered model of a disordered alloy, made by putting other elements into a structure from the Materials Project or the Crystallography Open Database and relaxing it with the learned potential PET-OMat"}, "ground_state": {"method": "r²SCAN", "program": "our DFT code", "energy_above_hull_meV_per_atom": 3, "magnetic_order": "none"}, "notes_on_the_results": {"notes": ["Charges from +3 to −3 were calculated, in a supercell of 48 atoms whose images lie 9.8 Å apart. There, at one mean-value k-point, away from Γ, VASP relaxed 19 defect structures with PBEsol, and then, with r²SCAN, the best at each charge that the defect held. A relaxation stops, often at its first step in the second functional, once it is predicted to gain under 4 meV more in the first or 8 meV in the second, and that gain is counted. One that runs out of steps may have up to 50 meV left. The size correction (after Kumagai and Oba) uses a static permittivity of 11.0.", "VASP then ran HSE06 on seven of the defect's structures and on the perfect cell, with the atoms held. Those are the states that were stable in r²SCAN or might become so, and the hybrid hasn't tested any other charge. The valence-band top is the perfect cell's highest level, moved by r²SCAN's step from its k-point to the true top, and the gap of 1.9 eV is HSE06's by our DFT code.", "As the Fermi level rises through the gap, the defect's charge goes from +3 to +1, then −1. (+3/+1) lies 0.34 eV above the valence-band top and 1.56 eV below the conduction-band bottom. It takes more than one electron at once (negative U), and there the charge +2 lies 0.12 eV higher. (+1/−1) lies 1.10 eV above the valence-band top and 0.80 eV below the conduction-band bottom. It takes more than one electron at once (negative U), and there the charge 0 lies 0.13 eV higher.", "Counting from the valence-band top, the study from r²SCAN's energies, in the same gap, has (+3/+1) at 0.25 eV; (+1/−1) at 1.06 eV.", "At a charge of +3, its nearest Ga (at first 2.46 Å away) moves about 0.55 Å outwards, and its 3 nearest Al (at first 2.46 Å away) move about 0.55 Å outwards. At a charge of +1, its nearest Ga (at first 2.46 Å away) moves about 0.45 Å outwards, and its 3 nearest Al (at first 2.46 Å away) move about 0.2 Å inwards. At a charge of −1, its nearest Ga (at first 2.46 Å away) moves about 0.4 Å inwards, and its 3 nearest Al (at first 2.46 Å away) move about 0.35 Å inwards."]}, "run_times": {"this_property": ["Our DFT code, r²SCAN single point (8 atoms, 54 k-points): 6 s on 4 vCPUs (AMD EPYC).", "Our DFT code, HSE06 single point with band energies (8 atoms, 54 k-points, bands at 1 k-point): 14 s on 16 vCPUs (AMD EPYC).", "Our DFT code, r²SCAN single point with band energies (8 atoms, 5×5×5 k-mesh, bands at 4 k-points): 4 s on 4 vCPUs (AMD EPYC).", "Our DFT code, r²SCAN DFPT Γ-point phonons, permittivity and Born charges with their ground state (8 atoms, 5×5×5 k-mesh, 5×5×5 k-mesh for the density and further k-points of its own for the field's response): 24 s on 16 vCPUs (AMD EPYC).", "pydefect, finite-size charge corrections, 28 runs: 2 s each on 4 vCPUs, summing to 56 s.", "Its runs, timed or not, include those on the perfect crystal, and the semilocal search for the defect's structures."]}}